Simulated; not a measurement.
{"formula": "Pd6AuTe", "space_group": "Fm-3m", "property": "Bader charges", "method": {"name": "r²SCAN, with Bader's analysis of the density", "program": "our DFT code", "known_error": "In our tests on over 100 crystals, our DFT code's and VASP's mean charges of an element differed by 0.01 e in the median, and by about 0.3 e at most, in perchlorates, where our DFT code's match a calculation with all the electrons."}, "notes": ["A Bader charge is not an oxidation state: in a salt it's usually smaller, and in an alloy it also counts how the atoms share the space.", "Our own script averages the atoms' charges, and gives any maximum of the density on a bond between two like atoms of a non-metal or metalloid to those atoms.", "Electrons between the atoms, as in an electride, count as an atom's unless the density has a maximum there.", "The values leave out spin–orbit coupling."], "structure": {"cell": {"a": 8.003}, "sites": [["Pd", "24d", 0, 0.25, 0.25], ["Au", "4a", 0, 0, 0], ["Te", "4b", 0.5, 0.5, 0.5]], "relaxed_in": "r²SCAN", "starting_structure": "a calculated one, made by putting other elements into a structure from the Materials Project or the Crystallography Open Database and relaxing it with the learned potential PET-OMat"}, "values": {"mean_charges_e": {"Pd": -0.04, "Au": -0.17, "Te": 0.43}, "mean_basin_volumes_Å3": {"Pd": 15.4, "Au": 17.6, "Te": 18.4}}, "ground_state": {"method": "r²SCAN", "program": "our DFT code", "energy_above_hull_meV_per_atom": 34, "magnetic_order": "none"}, "run_times": {"this_property": ["Our DFT code, r²SCAN single point with Bader charges (8 atoms, 9×9×9 k-mesh): 13 s on 4 vCPUs (AMD EPYC)."]}}